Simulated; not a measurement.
{"formula": "MoRh4Pt4", "space_group": "P1", "property": "orbital make-up of the electronic states", "method": {"name": "r²SCAN, with Löwdin's projections of the states", "program": "our DFT code", "known_error": "In our tests on 61 crystals, our DFT code and VASP agreed within 0.05 eV on a centre and 1 point on a share nine times in ten, but another choice of orbitals often changes a share by 10 to 60% of itself, and typically moves a centre by 0.1 eV, or by 0.3 for an early metal's d and 0.7 for a metal's p."}, "notes": ["Our DFT code projects the states on free atoms' orbitals, made orthogonal by Löwdin's method, and our own script averages over energy, so counts and shares are approximate.", "A shell's centre is the mean energy of the middle 80% of its filled states, over all its element's atoms, and its marks are the means around their 10% and 90% points. Its count includes its share of the bonds, so a formally empty shell has one too.", "Energies are from the Fermi level, and states are counted down to −12 eV, or −17 for Mo 4d. A shell may have gaps between its marks, so its centre is a mean and needn't be a level. Weight in a distant band can pull a mark far out, and the centre too.", "Densities of states are of both spins, and are converged to about 5%, except beside narrow peaks and in dips. Those at the Fermi level are averaged over about 0.1 eV, so beside a steep edge they take in its tail.", "The rest of the states lies in shells that aren't named, such as most elements' outer s, or in no orbital, as between the atoms. Most metals' empty p shells aren't projected on, so their neighbours' counts and shares take in part of that weight.", "These states are calculated without spin–orbit coupling, which would split Pt 5d."], "caution": "The crystal's structure or ground state is in some doubt; see the notes after the results.", "values": {"filled_shells": {"Mo 4d": {"electrons_per_atom": 5.0, "centre_eV": -3.36, "lower_mark_eV": -6.3, "upper_mark_eV": -0.7}, "Rh 4d": {"electrons_per_atom": 8.2, "centre_eV": -2.88, "lower_mark_eV": -5.7, "upper_mark_eV": -0.6}, "Pt 5d": {"electrons_per_atom": 8.8, "centre_eV": -3.9, "lower_mark_eV": -6.2, "upper_mark_eV": -1.1}}, "states_at_the_fermi_level_per_eV_per_atom": 1.05, "mean_states_per_eV_per_atom_in_ranges_from_the_fermi_level": {"−1.5 to 0 eV": 1.13, "−0.3 to 0 eV": 1.1, "0 to 0.3 eV": 1.06, "0 to 1.5 eV": 0.9}, "shares_at_the_fermi_level_percent": {"Rh 4d": 55, "Pt 5d": 33, "Mo 4d": 6, "the rest": 6}, "states_at_the_fermi_level_per_eV_per_atom_of_its_element": {"Mo 4d": 0.59, "Rh 4d": 1.29, "Pt 5d": 0.78}}, "structure": {"cell": {"a": 4.751, "b": 4.757, "c": 6.105, "alpha": 82.68, "beta": 74.92, "gamma": 80.54}, "sites": [["Mo", "1a", 0, 0, 0], ["Rh", "1a", 0.1149, 0.2195, 0.5595], ["Rh", "1a", 0.6834, 0.3142, 0.3298], ["Rh", "1a", 0.7917, 0.5424, 0.8935], ["Rh", "1a", 0.8958, 0.7686, 0.4404], ["Pt", "1a", 0.2245, 0.4418, 0.1097], ["Pt", "1a", 0.3341, 0.6665, 0.6657], ["Pt", "1a", 0.4547, 0.8818, 0.2212], ["Pt", "1a", 0.565, 0.1018, 0.7741]], "relaxed_in": "r²SCAN", "starting_structure": "a calculated one from the Alexandria database"}, "ground_state": {"method": "r²SCAN", "program": "our DFT code", "energy_above_hull_meV_per_atom": 39, "magnetic_order": "none"}, "notes_on_the_results": {"notes": ["Within 1.5 eV of the Fermi level the density of states, per eV and atom and averaged over about 0.1 eV, is highest (1.28) at the lower end of that range. Within 1.5 eV of the Fermi level it is lowest (0.69) at the upper end of that range.", "The remaining notes are on the crystal's structure and ground state.", "Another structure of this formula, one built by analogy with a form of MoPd₄Pt₄, in space group I4/mmm, lies 30 meV per atom below the crystal."]}, "run_times": {"this_property": ["Our DFT code, r²SCAN single point with density of states (9 atoms, 384 k-points, 2,310-point k-mesh for the density of states): 2.7 min on 16 vCPUs (AMD EPYC)."]}}